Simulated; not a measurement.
{"formula": "RbBiMgTe3", "space_group": "P2_1/m", "property": "spin–orbit splittings at the band edges", "method": {"name": "r²SCAN with spin–orbit coupling", "program": "dft", "known_error": "In our tests on 11 semiconductors with no atom heavier than tellurium, r²SCAN's split-off energies were typically 5% under the measured ones (in Carrier and Wei, arXiv:cond-mat/0403409), while its gaps are usually too narrow, and its spin splittings have had only one test against measurement (Sakano et al., arXiv:1205.3005)."}, "notes": ["The bands, and so the gap, were made self-consistent with spin–orbit coupling, with no atom moved.", "The crystal has an inversion, which with time reversal keeps every level twofold, so no band's spins are split.", "Coordinates of k are in the reciprocal axes of the conventional cell.", "The remaining notes are on the crystal's structure and ground state.", "Without spin–orbit coupling, the gap in r²SCAN+rVV10 of a compound of Pb, Bi or Po can be far wider than the real one, as it is in PbTe and Bi₂Te₃.", "With spin–orbit coupling a gap in r²SCAN+rVV10 is usually too narrow, so it needn't be nearer the real one than the gap without."], "structure": {"cell": {"a": 9.887, "b": 4.551, "c": 10.591, "beta": 107.21}, "sites": [["Rb", "2e", 0.2067, 0.25, 0.245], ["Bi", "2e", 0.6699, 0.25, 0.1249], ["Mg", "2e", 0.0866, 0.25, 0.6118], ["Te", "2e", 0.1117, 0.25, 0.8794], ["Te", "2e", 0.5377, 0.25, 0.8346], ["Te", "2e", 0.7931, 0.25, 0.468]], "relaxed_in": "r²SCAN+rVV10", "starting_structure": "a calculated one from the Alexandria database"}, "values": {"r²SCAN_gap_without_the_coupling_eV": 1.7, "r²SCAN_gap_with_the_coupling_eV": 1.02, "valence_top_at": "near k = (0, 0.19, 0.46)", "conduction_bottom_at": "zone-boundary point k = (0.5, 0, −0.5)", "valence_spin_splitting_meV": 0, "valence_spin_splitting_coefficient_α_eV_Å": 0, "conduction_spin_splitting_meV": 0, "conduction_spin_splitting_coefficient_α_eV_Å": 0}, "ground_state": {"method": "r²SCAN+rVV10", "program": "dft", "energy_above_hull_meV_per_atom": 7, "magnetic_order": "none"}, "notes_on_the_results": {"notes": ["Without the coupling, neither edge is a threefold level that lies clear of the other bands, so no split-off energy is given."]}, "run_times": {"this_property": ["r²SCAN single point, 2 runs (12 atoms): 11 s (30 k-points) and 18 s (80 k-points) on 4 vCPUs (AMD EPYC).", "r²SCAN single point with band energies (12 atoms, 30 k-points, bands at 58 k-points): 18 s on 16 vCPUs (Intel Xeon).", "r²SCAN single point with band energies (12 atoms, 30 k-points, bands at 31 k-points): 18 s on 4 vCPUs (AMD EPYC).", "r²SCAN+SOC single point with band energies (12 atoms, 30 k-points, with a search for the band edges over many further k-points): 26 s on 16 vCPUs (Intel Xeon).", "Together these used 15 vCPU-minutes."]}}